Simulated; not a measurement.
{"formula": "Bi2NiF8", "space_group": "C2/m", "property": "band gap and magnetic moments under pressure", "method": {"name": "r²SCAN+U+rVV10 (U = 2.4 eV on Ni), from cells of slightly less and more volume with the shape and atoms relaxed, at 0 K", "program": "dft", "known_error": "In our tests of r²SCAN on nine mostly stiff crystals without moments, the gap's dE/d ln V was on average 1.0 eV from the measured one and its dE/dP 7 meV per GPa, though a soft crystal's error per GPa can be many times that, and those tests say nothing of a magnet's slopes."}, "notes": ["Its molecules, chains or layers are only weakly bound to one another, so the modulus, and any slope per GPa, is rough.", "The slopes leave out spin–orbit coupling, which can change them.", "The remaining notes are on the crystal's structure and ground state.", "In our tests on five chlorides and bromides, the gap in r²SCAN with a U was up to 1.5 eV too narrow. We have tested no fluoride, whose gap may be several eV too narrow.", "With spin–orbit coupling a gap in r²SCAN+U+rVV10 is usually too narrow, so it needn't be nearer the real one than the gap without.", "r²SCAN+U+rVV10 can choose the wrong magnetic order, or give one to a crystal that really has none."], "caution": "Some of these results are doubtful; see the notes after them.", "values": {"gap_slope_with_pressure_meV_per_GPa": null, "gap_slope_with_log_volume_eV": null, "least_direct_gap_slope_with_log_volume_eV": null, "log_moment_slope_with_log_volume": 0.01, "hydrostatic_bulk_modulus_GPa": 37.3}, "structure": {"cell": {"a": 13.576, "b": 3.599, "c": 5.748, "beta": 80.25}, "sites": [["Bi", "4i", 0.3343, 0, 0.6919], ["Ni", "2a", 0, 0, 0], ["F", "4i", 0.0954, 0, 0.4974], ["F", "4i", 0.145, 0, 0.0153], ["F", "4i", 0.2865, 0, 0.3305], ["F", "4i", 0.4925, 0, 0.7924]], "relaxed_in": "r²SCAN+U+rVV10 (U = 2.4 eV on Ni)", "starting_structure": "a calculated one from the Alexandria database"}, "ground_state": {"method": "r²SCAN+U+rVV10", "program": "dft", "energy_above_hull_meV_per_atom": 113, "band_gap_eV": 4.31, "band_gap_with_spin_orbit_eV": 4.02, "magnetic_order": "antiferromagnetic"}, "notes_on_the_results": {"notes": ["With 2% less and more volume (steps of 0.02 in ln V), and the shape and atoms relaxed, in the same magnetic order, the pressure changes by +0.81 and −0.69 GPa, which is a bulk modulus of 37.3 GPa. Each 1% of volume changes a by −0.06%, b by −0.28% and c by 1.19%, and the angles too.", "The r²SCAN+U+rVV10 gap changes by −37 meV when squeezed and by +50 meV when stretched. Those make no single slope. The squeezed side alone gives a dE/d ln V of 1.83 eV and the stretched side 2.52, and neither counts as a result.", "The least direct gap changes by −40 meV when squeezed and by +53 meV when stretched. Those make no single slope. The squeezed side alone gives a dE/d ln V of 1.98 eV and the stretched side 2.63, and neither counts as a result.", "The integral of the spin density's size, which is 0.18 μB per atom, changes by −0.02% when squeezed and by +0.03% when stretched, so d ln m/d ln V is 0.01."]}, "run_times": {"this_property": ["r²SCAN+U+rVV10 relaxation in a fixed cell, 11 runs (22 atoms, 160 k-points, spin-polarised): from 37 s (3 steps) to 99 s (4 steps) on 16 vCPUs, summing to 12 min.", "r²SCAN+U+rVV10 single point with band energies, 3 runs (22 atoms, 160 k-points, bands at 71 k-points, spin-polarised): 31 to 39 s each on 16 vCPUs (AMD EPYC), summing to 1.7 min.", "Together these used 3.6 vCPU-hours."]}}